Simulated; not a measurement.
{"material": "amorphous SiO₂/largely crystalline HfO₂ with an oxide layer of 75% La and 25% Mg", "family": "dipole layers between amorphous silica and largely crystalline hafnia", "design": {"dopant": "La", "codopant": "Mg", "share": 25}, "added_cations_1e14_per_cm2": {"La": 5.44, "Mg": 1.81}, "method": "Learned potentials made this structure. NEP89 quenched the two films, and PET-MAD relaxed them, and then, with every mass set to 25 u, melted the middle of the stack at 5000 K, held it at 3200 K for 4.5 ps, cooled it to 1400 K in 9 ps and then to 100 K, and relaxed it. r²SCAN at 500 eV (PAW, Γ point, dipole correction) then relaxed it for up to 12 steps, towards 0.12 eV/Å. Atoms tagged 0 stayed where the potentials put them, and those tagged 2 moved as one body. The undoped stacks' and crystalline oxides' values were calculated beforehand in the DFT code, with the same PAW files. A threshold shift is the vacuum step of a blank, which is the same stack with a layer of HfO₂, less this stack's.", "check_against_measurements": "This method missed its check: for six elements, differences between mean shifts were 0.32 V off, where 0.25 was allowed and predicting no change gives 0.44. That supports a large change's direction, and not its size. The other quantities are unchecked.", "limits": "There is no silicon channel, gate metal or fixed charge, and the layer was put at the interface by hand. The potentials have no explicit long-range electrostatics. PET-MAD's energies favour large dipoles more than r²SCAN's do, so it probably exaggerates differences between layers. The slab's free faces can set its gap. The melt's height is fixed by an assumed volume for each oxide, which the added thickness mostly repeats.", "note": "This is one small glass. Its step scatters from glass to glass by 0.6 to 1.2 V, depending on the layer, so only the mean of many is a prediction. A state's shares are as the DFT code divides it among the atoms, and another division would give other shares.", "zero_of_the_shifts": "The blank only adds HfO₂ to HfO₂, which should shift nothing, yet its vacuum step lies 0.26 ± 0.05 V from that of the stack with no layer, for an unknown cause. So the zero of these shifts is unsure by about that much, and those from the blank were mostly more negative than the measured ones.", "threshold_shift_of_all_cells_V": {"mean": -0.544, "standard_error": 0.069, "cells": 126, "mean_from_the_stack_with_no_layer": -0.279}, "r2SCAN": {"vacuum_step_hafnia_less_silica_eV": -0.693, "slab_gap_eV": 4.398, "highest_filled_state_shares": {"O": 0.94, "Si": 0.0, "Hf": 0.04, "La": 0.02, "Mg": 0.0}, "lowest_empty_state_shares": {"O": 0.51, "Si": 0.04, "Hf": 0.19, "La": 0.25, "Mg": 0.01}, "threshold_shift_V": -0.951, "largest_force_left_eV_per_angstrom": 0.101, "dopants": {"La": {"effective_coordination_number": 5.6, "oxygen_bond_angstrom": 2.434, "share_of_its_oxygens_on_Si": 0.24, "share_of_its_oxygens_on_Hf": 0.76}, "Mg": {"effective_coordination_number": 4.37, "oxygen_bond_angstrom": 2.032, "share_of_its_oxygens_on_Si": 0.78, "share_of_its_oxygens_on_Hf": 0.11}}, "Si_O_Si_bridges": 44, "oxygens_on_one_Si": 8, "O_O_bonds": 0}, "structure_from_the_learned_potentials": {"cell_angstrom": [10.5, 10.5, 29.0], "elements": "O Si Si O O Si Si O O Si O O Si O O O O O Si O O O O O O O O O Si O O Si O O O Si Si O O O Si O O O Si O O Si O O Si Si Si O Si O O O O Si O O Si Si Si O Si Si O O O O O O Hf O Hf Hf O O O O Hf Hf O Hf O O O O O O Hf Hf O O Hf Hf O O Hf O O Hf Hf O O O O Hf Hf O O Hf O O Hf O O O O O Hf O O Hf O Hf O Hf O O O O Hf O O O Hf O O O O Hf La O La O O La Mg O O O Mg O La O La O O O La", "tags": "0111010000010110100011110101010100000000111101111010001110010101110110011122112221212211122212112211221222211112112111221212121112222212112211211111111111111111111", "positions_angstrom": [[0.079, 10.281, 7.58], [1.23, 9.138, 11.571], [6.387, 7.947, 11.714], [1.006, 3.622, 9.748], [1.404, 2.57, 7.376], [6.66, 3.315, 9.042], [5.028, 10.358, 6.944], [2.867, 2.865, 5.266], [10.083, 4.404, 7.6], [9.795, 4.608, 5.988], [2.537, 8.238, 8.348], [7.93, 2.799, 9.937], [1.362, 2.436, 5.755], [6.008, 8.957, 12.907], [5.047, 1.526, 12.293], [9.0, 10.304, 5.421], [6.021, 8.513, 10.24], [5.268, 10.115, 8.524], [1.043, 3.939, 8.176], [8.203, 4.44, 5.637], [8.203, 9.339, 8.959], [2.005, 7.745, 11.984], [10.262, 6.506, 12.289], [10.21, 9.15, 12.271], [4.459, 1.349, 6.641], [0.792, 9.042, 9.982], [0.972, 0.906, 5.364], [4.148, 0.322, 15.539], [0.024, 10.211, 5.943], [1.966, 4.979, 11.833], [4.045, 9.175, 6.411], [4.696, 2.606, 11.173], [6.815, 3.069, 7.42], [0.403, 8.743, 5.421], [2.076, 5.134, 7.781], [9.358, 0.05, 8.632], [3.682, 5.298, 8.003], [0.218, 3.483, 5.228], [10.279, 6.094, 5.538], [7.656, 1.917, 5.302], [5.313, 5.319, 10.58], [6.614, 6.516, 14.678], [5.564, 6.528, 11.636], [3.076, 2.661, 11.088], [0.621, 7.326, 6.162], [4.007, 5.459, 9.601], [5.099, 4.127, 11.681], [8.256, 1.441, 10.748], [6.976, 0.423, 10.526], [2.228, 7.192, 5.951], [8.117, 6.919, 15.117], [4.264, 2.882, 6.112], [7.805, 0.562, 6.166], [8.265, 0.832, 7.711], [9.306, 7.801, 12.559], [5.364, 2.518, 9.671], [6.485, 4.883, 9.51], [6.435, 10.212, 6.162], [4.238, 3.925, 7.37], [1.21, 6.368, 11.555], [4.31, 6.599, 7.25], [1.049, 6.485, 9.946], [3.308, 7.849, 6.96], [1.66, 3.462, 11.226], [1.133, 7.792, 8.995], [9.628, 0.84, 10.019], [7.058, 3.302, 5.849], [6.642, 9.735, 9.426], [7.994, 7.664, 11.643], [5.545, 3.432, 5.233], [0.199, 7.421, 7.746], [0.824, 2.644, 12.28], [10.038, 5.795, 17.934], [6.938, 0.328, 20.185], [4.208, 3.726, 22.246], [0.326, 3.728, 23.721], [5.616, 9.135, 19.702], [0.604, 5.162, 16.068], [5.624, 5.481, 21.764], [3.094, 5.476, 21.958], [2.768, 0.224, 23.769], [7.343, 3.039, 15.972], [6.872, 1.975, 23.347], [0.665, 5.475, 19.66], [8.345, 5.476, 21.959], [6.873, 8.974, 23.347], [0.614, 0.934, 14.426], [1.784, 3.77, 19.938], [4.735, 7.226, 19.982], [8.017, 7.224, 23.77], [5.577, 3.729, 23.719], [5.621, 1.978, 21.761], [5.745, 1.861, 15.992], [1.623, 8.973, 23.348], [7.375, 8.707, 18.941], [9.522, 1.618, 18.015], [1.623, 5.474, 23.349], [4.21, 7.226, 22.248], [6.866, 3.528, 19.499], [10.343, 3.43, 16.153], [1.623, 1.975, 23.347], [0.327, 0.228, 23.72], [1.916, 7.07, 19.774], [9.46, 3.726, 22.247], [9.459, 7.227, 22.247], [0.326, 7.23, 23.723], [0.372, 1.979, 21.763], [4.438, 3.064, 14.981], [1.594, 0.189, 19.616], [8.698, 7.365, 18.237], [3.416, 7.173, 18.019], [3.095, 8.975, 21.959], [9.768, 3.746, 19.98], [5.771, 5.274, 19.666], [8.018, 0.224, 23.769], [9.769, 7.229, 20.085], [8.358, 0.065, 18.768], [1.812, 2.233, 17.934], [2.768, 7.222, 23.771], [3.094, 1.977, 21.958], [4.511, 5.296, 18.121], [8.344, 8.976, 21.959], [3.128, 3.702, 18.452], [2.769, 3.725, 23.772], [4.415, 3.628, 20.12], [9.458, 0.226, 22.246], [4.374, 0.254, 19.991], [5.745, 1.87, 19.564], [9.678, 0.331, 20.217], [4.208, 0.226, 22.246], [5.576, 0.23, 23.719], [0.374, 5.48, 21.764], [8.345, 1.977, 21.957], [5.576, 7.229, 23.722], [0.792, 8.855, 19.583], [0.373, 8.979, 21.763], [4.702, 8.863, 17.906], [4.548, 2.257, 17.842], [6.873, 5.474, 23.348], [5.623, 8.979, 21.764], [6.826, 0.53, 14.859], [7.323, 5.96, 18.645], [8.019, 3.724, 23.771], [0.496, 1.981, 19.555], [9.274, 1.502, 15.499], [8.496, 1.345, 12.336], [4.302, 5.32, 14.57], [1.992, 8.622, 17.856], [9.815, 9.127, 18.167], [2.821, 1.484, 13.811], [0.023, 0.893, 12.516], [3.98, 7.125, 16.059], [1.872, 10.486, 12.06], [8.816, 7.975, 14.067], [6.574, 0.419, 12.874], [6.756, 0.995, 17.765], [5.64, 8.792, 15.51], [1.984, 5.308, 17.721], [8.436, 3.9, 17.815], [9.267, 5.849, 15.441], [2.073, 5.134, 14.802], [7.865, 7.892, 16.423], [3.001, 0.219, 17.69]]}, "structure_after_r2SCAN": {"cell_angstrom": [10.5, 10.5, 29.0], "elements": "O Si Si O O Si Si O O Si O O Si O O O O O Si O O O O O O O O O Si O O Si O O O Si Si O O O Si O O O Si O O Si O O Si Si Si O Si O O O O Si O O Si Si Si O Si Si O O O O O O Hf O Hf Hf O O O O Hf Hf O Hf O O O O O O Hf Hf O O Hf Hf O O Hf O O Hf Hf O O O O Hf Hf O O Hf O O Hf O O O O O Hf O O Hf O Hf O Hf O O O O Hf O O O Hf O O O O Hf La O La O O La Mg O O O Mg O La O La O O O La", "tags": "0111010000010110100011110101010100000000111101111010001110010101110110011122112221212211122212112211221222211112112111221212121112222212112211211111111111111111111", "positions_angstrom": [[0.079, 10.281, 7.58], [1.12, 9.055, 11.552], [6.336, 7.833, 11.612], [0.937, 3.616, 9.733], [1.404, 2.57, 7.376], [6.618, 3.264, 9.038], [5.028, 10.358, 6.944], [2.867, 2.865, 5.266], [10.083, 4.404, 7.6], [9.795, 4.608, 5.988], [2.537, 8.238, 8.348], [7.872, 2.734, 9.943], [1.362, 2.436, 5.755], [5.945, 8.853, 12.778], [4.944, 1.411, 12.205], [9.0, 10.304, 5.421], [6.011, 8.405, 10.129], [5.268, 10.115, 8.524], [1.043, 3.939, 8.176], [8.203, 4.44, 5.637], [8.206, 9.327, 8.928], [1.927, 7.689, 11.99], [10.206, 6.379, 12.199], [10.094, 9.023, 12.216], [4.459, 1.349, 6.641], [0.72, 8.985, 9.956], [0.972, 0.906, 5.364], [3.944, 0.144, 15.374], [0.024, 10.211, 5.943], [1.975, 4.922, 11.797], [4.045, 9.175, 6.411], [4.616, 2.51, 11.111], [6.815, 3.069, 7.42], [0.403, 8.743, 5.421], [2.076, 5.134, 7.781], [9.358, 0.05, 8.632], [3.682, 5.298, 8.003], [0.218, 3.483, 5.228], [10.279, 6.094, 5.538], [7.656, 1.917, 5.302], [5.255, 5.228, 10.566], [6.36, 6.392, 14.42], [5.472, 6.451, 11.584], [3.005, 2.596, 10.98], [0.621, 7.326, 6.162], [3.959, 5.414, 9.597], [5.026, 4.023, 11.646], [8.196, 1.385, 10.759], [6.948, 0.332, 10.537], [2.228, 7.192, 5.951], [7.86, 6.724, 14.915], [4.264, 2.882, 6.112], [7.805, 0.562, 6.166], [8.265, 0.832, 7.711], [9.215, 7.651, 12.466], [5.317, 2.446, 9.62], [6.437, 4.823, 9.507], [6.435, 10.212, 6.162], [4.238, 3.925, 7.37], [1.183, 6.295, 11.526], [4.31, 6.599, 7.25], [1.086, 6.44, 9.916], [3.308, 7.849, 6.96], [1.615, 3.416, 11.188], [1.139, 7.758, 8.99], [9.592, 0.813, 10.043], [7.058, 3.302, 5.849], [6.636, 9.674, 9.398], [7.932, 7.499, 11.515], [5.545, 3.432, 5.233], [0.199, 7.421, 7.746], [0.754, 2.598, 12.218], [9.745, 5.616, 17.722], [6.649, 0.126, 19.989], [3.908, 3.522, 22.031], [0.026, 3.525, 23.505], [5.333, 8.942, 19.499], [0.315, 4.992, 15.874], [5.323, 5.277, 21.548], [2.794, 5.272, 21.743], [2.468, 0.021, 23.553], [7.076, 2.871, 15.79], [6.571, 1.771, 23.131], [0.379, 5.28, 19.453], [8.045, 5.272, 21.743], [6.572, 8.771, 23.131], [0.453, 0.803, 14.321], [1.492, 3.574, 19.73], [4.437, 7.025, 19.761], [7.717, 7.021, 23.555], [5.277, 3.525, 23.503], [5.32, 1.775, 21.546], [5.511, 1.676, 15.861], [1.323, 8.77, 23.132], [7.073, 8.52, 18.71], [9.226, 1.421, 17.808], [1.322, 5.271, 23.133], [3.909, 7.022, 22.032], [6.559, 3.337, 19.304], [10.097, 3.258, 15.995], [1.322, 1.771, 23.131], [0.026, 0.025, 23.504], [1.624, 6.873, 19.583], [9.159, 3.522, 22.031], [9.158, 7.024, 22.031], [0.026, 7.027, 23.507], [0.072, 1.776, 21.547], [4.188, 2.906, 14.864], [1.295, -0.017, 19.411], [8.398, 7.165, 18.05], [3.135, 6.988, 17.819], [2.795, 8.771, 21.743], [9.481, 3.547, 19.764], [5.461, 5.077, 19.45], [7.718, 0.021, 23.554], [9.469, 7.029, 19.877], [8.067, -0.13, 18.57], [1.525, 2.026, 17.739], [2.467, 7.019, 23.556], [2.794, 1.774, 21.742], [4.213, 5.096, 17.894], [8.044, 8.773, 21.743], [2.827, 3.509, 18.238], [2.468, 3.521, 23.556], [4.107, 3.434, 19.905], [9.158, 0.023, 22.03], [4.082, 0.057, 19.771], [5.449, 1.678, 19.374], [9.388, 0.127, 20.003], [3.907, 0.023, 22.03], [5.276, 0.026, 23.504], [0.073, 5.277, 21.548], [8.044, 1.773, 21.741], [5.276, 7.025, 23.506], [0.49, 8.652, 19.371], [0.072, 8.775, 21.547], [4.411, 8.675, 17.705], [4.259, 2.074, 17.646], [6.573, 5.271, 23.132], [5.323, 8.775, 21.548], [6.635, 0.35, 14.749], [7.013, 5.774, 18.448], [7.718, 3.521, 23.555], [0.206, 1.776, 19.339], [9.022, 1.356, 15.271], [8.422, 1.295, 12.345], [4.071, 5.159, 14.42], [1.696, 8.414, 17.65], [9.515, 8.925, 17.964], [2.646, 1.377, 13.76], [-0.058, 0.848, 12.407], [3.726, 6.965, 15.86], [1.742, 10.424, 11.981], [8.669, 7.792, 13.954], [6.444, 0.289, 12.78], [6.445, 0.81, 17.596], [5.406, 8.634, 15.361], [1.688, 5.128, 17.532], [8.16, 3.71, 17.655], [8.95, 5.595, 15.222], [1.823, 4.963, 14.653], [7.592, 7.673, 16.228], [2.731, 0.014, 17.527]]}, "run_times": ["melt and quench of 2 cells with the learned potential PET-MAD, 64 runs (163 atoms): 2,056 to 5,463 s each on 4 vCPUs (AMD EPYC, Intel Xeon).", "r²SCAN relaxation, 126 runs (163 atoms): 130 to 1,142 s each on 16 vCPUs (AMD EPYC, Intel Xeon).", "HSE06 single point, 4 runs (163 atoms): 418 to 1,018 s each on 16 vCPUs (AMD EPYC, Intel Xeon)."]}